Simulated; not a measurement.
{"formula": "HfMo2O8", "space_group": "C2/c", "property": "spin–orbit splittings at the band edges", "method": {"name": "r²SCAN with spin–orbit coupling", "program": "dft", "known_error": "In our tests on 11 semiconductors with no atom heavier than tellurium, r²SCAN's split-off energies were typically 5% under the measured ones (in Carrier and Wei, arXiv:cond-mat/0403409), while its gaps are usually too narrow, and its spin splittings have had only one test against measurement (Sakano et al., arXiv:1205.3005)."}, "notes": ["The bands, and so the gap, were made self-consistent with spin–orbit coupling, with no atom moved.", "The crystal has an inversion, which with time reversal keeps every level twofold, so no band's spins are split.", "Coordinates of k are in the reciprocal axes of the conventional cell.", "The remaining notes are on the crystal's structure and ground state.", "In a wide-gap oxide of Ti, V, Nb, Ta, Mo or W, the gap in r²SCAN is typically 0 to 15% below the measured edge of absorption, by our tests."], "values": {"r²SCAN_gap_without_the_coupling_eV": 3.32, "r²SCAN_gap_with_the_coupling_eV": 3.32, "valence_top_at": "near k = (0.15, 0, 0.36)", "conduction_bottom_at": "Γ", "valence_spin_splitting_meV": 0, "valence_spin_splitting_coefficient_α_eV_Å": 0, "conduction_spin_splitting_meV": 0, "conduction_spin_splitting_coefficient_α_eV_Å": 0}, "structure": {"cell": {"a": 11.455, "b": 7.881, "c": 7.444, "beta": 122.29}, "sites": [["Hf", "4e", 0, 0.0192, 0.25], ["Mo", "8f", 0.2179, 0.2781, 0.7577], ["O", "8f", 0.093, 0.1127, 0.5799], ["O", "8f", 0.1334, 0.4629, 0.6639], ["O", "8f", 0.1451, 0.2034, 0.2872], ["O", "8f", 0.1533, 0.1644, 0.9381]], "relaxed_in": "r²SCAN", "starting_structure": "a calculated one from the Materials Project"}, "ground_state": {"method": "r²SCAN", "program": "dft", "energy_above_hull_meV_per_atom": 0, "magnetic_order": "none"}, "notes_on_the_results": {"notes": ["Without the coupling, neither edge is a threefold level that lies clear of the other bands, so no split-off energy is given."]}, "run_times": {"this_property": ["r²SCAN+SOC single point with band energies (22 atoms, 36 k-points, with a search for the band edges): 8.3 min on 16 vCPUs (Intel Xeon)."]}}